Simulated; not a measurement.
{"step": "Ni(iPr-dad)2* → Ni(iPr-dad)* + iPr-dad*", "covered_by": "CH3*, 6 in the cell, or 3.9 a nm²", "abbreviations": {"iPr-dad": "1,4-diisopropyl-1,4-diazabutadiene, C8H16N2"}, "face": "NiSi(111)", "about": "Part of a network of reactions for the thermal atomic layer deposition of NiSi on itself. The slab was cut from the crystal at rev-vdW-DF2's lattice (a = 5.156, b = 3.364, c = 5.600 Å), and is 8.2 Å thick, with its lowest 57% of atoms held and Ni and Si outermost. In rev-vdW-DF2 it had the lowest surface energy, by only 1 to 3%, of 39 endings of 9 low-index faces that aren't polar, each in its smallest cell, at chemical potentials midway between those of the film's equilibria with its two neighbouring solids. In rev-vdW-DF2's tests of this slab with Cl, CO and an adatom, a finer k-mesh than the energies' moved an energy of adsorption by up to 0.01 eV (0.8%), a wider cell (where the site was the same) by 0.009 eV (0.7%), and more held layers by 0.03 eV (2.3%), where the percentages are of those energies' mean size.", "method": "Plane-wave PAW DFT in our DFT code. rev-vdW-DF2 made the structures and vibrations, from starts that learned potentials proposed, and r²SCAN+rVV10, optB88-vdW and RPBE are single points on those structures. optB88-vdW is close kin to rev-vdW-DF2, so their agreement shows little. RPBE has no dispersion, so it binds large fragments too weakly, to the slab and to each other. A star marks what is adsorbed. Energies are electronic, with no zero-point energy unless they say so. PET-MAD ran with D3 dispersion. The slab is Ni56Si64, with its lowest 68 atoms held, in a cell of 1.54 nm² by 30 Å, with a dipole correction. Its k-mesh is 2×2 shifted for structures and 3×3 shifted for energies, which are extrapolated from a Gaussian smearing of 0.2 eV. Each energy had a search for lower electronic states. rev-vdW-DF2's also tested for a magnet, and the other methods have spin only where it found one. In a bond or a structure the slab's atoms are marked (s) and the layer's (l), and z is from the slab's highest atom under the layer alone. Atoms count as bonded within 1.22 times the sum of their covalent radii plus 0.1 Å, and hollows of different stacking aren't told apart. Wavenumbers are with the slab held still, so by the reduced mass the stretch of a bond to one of its atoms is too low, by up to about half where that atom is much the lighter. The layer is held still too, so the stretch of a heavy atom's bond to one of its light atoms can be several times too low. The layer's copies are spectators, and whatever the equation names is added to them. Every structure has that same count, which stay whole on the slab but are arranged anew, and its energy is taken against the layer alone, as its own search arranged it, which needn't be the lowest way. What is added can squeeze the spectators into the rest of a small cell, which can cost more than on a wide face at this coverage. Only a metal atom that is added, bare or in a complex, may bond to spectators, and not if one of its ligands is their like. Any other bond to one counts as another species, and so as another step. Whether such a layer would form, or last at a process's temperature, isn't tested here. Each reactant and product is at its lowest found, in a cell of its own with the whole layer. But Ni(iPr-dad)2* was sought by landing the free molecule, so a lower form may lie behind a barrier. A path may pass through such a form, and the values still count from the given one.", "the_layer_alone_in_rev-vdW-DF2": {"copies_by_their_bonds": {"C to 1 Si": 6}}, "search": "The learned potential PET-MAD began 32 scans, tried tops in 96 further arrangements of the spectators, and refined the lowest. DFT tried 1 of its lowest paths, and a lower one may exist. Moves between sites, of the spectators too, are taken to be faster than the step.", "known_errors": ["Against 15 barriers of small molecules on Ru, Rh, Ir and NiAl, derived from measurements (three are those of functionals that match molecular beams, one of them RPBE), the mean absolute error was 0.41 eV (46% of the mean size) in rev-vdW-DF2, 0.50 (55%) in r²SCAN+rVV10, 0.35 (39%) in optB88-vdW and 0.16 (18%) in RPBE. On average rev-vdW-DF2 put the 7 from the gas 0.56 eV (77%) too low, the 5 splittings on the surface 0.29 eV (31%) too low and the 3 recombinations 0.28 eV (22%) too high. In rev-vdW-DF2, 29 differences between them of over 0.2 eV (0.87 on average) were 58% off, and 86% had the right sign. So rev-vdW-DF2 missed our pass mark (0.2 eV and 25%, with differences under 50% off and 85% right in sign). RPBE met it. Trends between faces are barely tested. No measured case had a halogen, a precursor or a large ligand, or was on Mo or a silicide.", "In all 26 whole reactions that were checked against tabulated enthalpies (of metal halides, carbonyls and RuO₄), all four methods put the way from the gaseous precursor to the film too far uphill, by a mean 1.6 to 1.9 eV a molecule (47% to 57% of the mean size). Their spread doesn't show this error, and how it's shared among the steps is unknown.", "That check is of clean faces. Among spectators only two values were checked, water's binding among O on Ru and CO's barrier to burning among O on Rh (with 0.44 of a layer, against the measured 0.5), and the mean absolute error was 0.18 eV (20% of the mean size) in rev-vdW-DF2, 0.33 (37%) in r²SCAN+rVV10, 0.18 (21%) in optB88-vdW and 0.27 (30%) in RPBE. These are too few for a pass.", "A lower arrangement may exist. A fragment that is no step's reactant has seldom had such a start.", "Of 161 random states and tops on covered faces, a search twice as long from another seed found one lower by over 0.1 eV for 29 (18%), by 1.12 eV at most, and only a higher one for 25. It found one for 1 of the 2 that had none.", "In 14 random cases with no spin in the narrower cells, VASP's r²SCAN+rVV10 gave the saddles' heights over their two ends within 0.008 eV of this program's on average (1.0% of their mean size), and 0.04 eV at worst."], "outcome": "The top is a saddle that was converged on DFT's forces, with a negative curvature along its mode. DFT relaxations from its two sides gave the structures before and after it. Those could stop at 0.05 eV/Å, so either may be a shelf and no true minimum. It's the highest point of a path of several stages, not all of which DFT followed.", "top_above_the_reactants_eV": {"covered": {"rev-vdW-DF2": 1.81, "r²SCAN+rVV10": 1.48, "optB88-vdW": 1.74, "RPBE": 2.95, "range": "1.47 eV, 74% of their mean size (0.33 eV without RPBE)"}}, "top_above_the_free_molecule_eV": {"covered": {"rev-vdW-DF2": 0.91, "r²SCAN+rVV10": 0.54, "optB88-vdW": 0.51, "RPBE": 3.49, "range": "2.98 eV, 219% of their mean size (0.40 eV without RPBE)", "signs": "agree"}, "clean": {"rev-vdW-DF2": -1.93, "r²SCAN+rVV10": -2.17, "optB88-vdW": -2.13, "RPBE": 0.63}}, "rise_of_the_top_from_the_clean_face_eV": {"rev-vdW-DF2": 2.83, "r²SCAN+rVV10": 2.72, "optB88-vdW": 2.64, "RPBE": 2.86, "range": "0.22 eV, 8% of their mean size (0.19 eV without RPBE)", "signs": "agree"}, "rates": {"about": "By transition-state theory, at kT/h over the highest in free energy of the top and the two sides, with no tunnelling, diffusion or count of equivalent paths. Where two fragments meet, a constant is per site, and is to be multiplied by both coverages. The adsorbate's atoms vibrate harmonically on a rigid slab, with imaginary modes and those under 50 cm⁻¹ raised to that, which understates the entropy of what is loosely bound. They leave out the layer's own vibrations and the entropy of its arrangements. The products apart have no energy here, so no rise to them is counted.", "°C": [200, 300, 400], "forward": {"rev-vdW-DF2_zero_point_change_to_the_top_eV": -0.07, "rev-vdW-DF2_prefactor_over_the_top_at_300_°C_per_s": "6.5e+11", "log10_rate_constant_per_s": {"rev-vdW-DF2": [-6.7, -3.5, -1.2], "r²SCAN+rVV10": [-3.3, -0.6, 1.2], "optB88-vdW": [-6.1, -2.9, -0.7], "RPBE": [-18.9, -13.5, -9.7], "range": [15.6, 12.9, 10.9], "range_without_RPBE": [3.4, 2.9, 2.4]}}, "from_the_gas": {"about": "Of an ideal gas that is trapped at every collision, and then either leaves or takes this step, on 15 sites a nm². It assumes a free way to where the path begins, which may be a ready hole in the layer, so the real chance may be orders of magnitude lower.", "collisions_per_site_and_s_at_10_Pa": [4400.0, 4000.0, 3700.0], "log10_chance_per_collision_if_the_way_in_is_free": {"rev-vdW-DF2": [-16.9, -15.0, -13.7], "r²SCAN+rVV10": [-13.0, -11.8, -11.0], "optB88-vdW": [-12.7, -11.6, -10.8], "RPBE": [-44.4, -37.8, -33.1], "range": [31.7, 26.2, 22.3], "range_without_RPBE": [4.2, 3.4, 2.9]}}}, "in_rev-vdW-DF2": {"apart": {"Ni(iPr-dad)2*": "it lies clear of the slab"}, "along_the_path": {"before": {"eV_against_the_top_on_the_structures_mesh": -0.74, "parting_Ni1–N38_Å": 1.92, "bonded": "C to 1 Ni; N to 1 Si; Ni to a spectator's C"}, "top": {"eV_against_the_top_on_the_structures_mesh": 0.0, "parting_Ni1–N38_Å": 2.83, "bonded": "C to 1 Ni; N to 1 Si; Ni to a spectator's C; Ni to a spectator's H"}, "after": {"eV_against_the_top_on_the_structures_mesh": -0.11, "parting_Ni1–N38_Å": 3.48, "bonded": "C to 1 Ni; N to 1 Si; Ni to a spectator's C; Ni to a spectator's H"}}, "at_the_top": {"bonds_to_the_slab_Å": {"C41–Ni(s)": [2.1], "N43–Si(s)": [1.78]}, "own_bonds_Å": {"C2–C6": 1.53, "C6–C8": 1.53, "Ni1–N12": 1.88, "C6–N12": 1.47, "N12–C13": 1.32, "C13–C15": 1.42, "Ni1–N17": 1.94, "C15–N17": 1.32, "N17–C18": 1.47, "C18–C20": 1.53, "C18–C24": 1.53, "C28–C32": 1.53, "C32–C34": 1.53, "C32–N38": 1.48, "N38–C39": 1.29, "C39–C41": 1.47, "C41–N43": 1.46, "N43–C44": 1.48, "C44–C46": 1.53, "C44–C50": 1.52}, "bader_charge_e": -0.66, "bader_charges_e": {"Ni1": 0.72, "C2": 0.02, "C6": 0.35, "C8": 0.02, "N12": -1.07, "C13": 0.51, "C15": 0.52, "N17": -1.08, "C18": 0.36, "C20": 0.02, "C24": 0.02, "C28": 0.02, "C32": 0.35, "C34": -0.0, "N38": -1.12, "C39": 0.61, "C41": 0.14, "N43": -1.36, "C44": 0.35, "C46": 0.02, "C50": 0.01}, "work_function_eV": {"the_layer_alone": 4.24, "with_it": 3.36}, "moment_of_the_cell_μB": 1.24, "wavenumbers_cm-1": "17i 40 47 50 56 64 67 69 82 88 91 102 106 118 123 127 140 143 152 178 208 211 214 223 229 242 244 251 254 255 266 273 290 304 309 313 357 381 382 398 403 409 436 445 453 480 504 536 563 602 605 690 697 764 781 823 834 846 850 852 891 897 903 904 905 915 923 924 926 935 941 952 993 1012 1051 1075 1095 1104 1106 1109 1109 1132 1134 1143 1145 1152 1154 1156 1236 1265 1267 1284 1296 1305 1307 1310 1329 1335 1337 1340 1343 1345 1355 1360 1362 1364 1382 1386 1419 1422 1424 1426 1427 1429 1429 1430 1434 1440 1442 1446 1448 1450 1452 1454 1456 1514 1576 2773 2887 2909 2920 2927 2929 2930 2935 2940 2944 2944 2954 2955 2987 2992 2993 2994 2996 3001 3002 3006 3009 3010 3012 3017 3019 3019 3020 3023 3029 3052 3074", "to_the_nearest_spectators_Å": ["Ni1–C(l) 2.14", "Ni1–H(l) 1.79", "H7–H(l) 2.05", "H42–H(l) 2.13"], "structure_Å": "Ni1 0.00 0.00 3.48; C2 3.50 1.48 5.29; H3 4.35 2.05 4.89; H4 3.90 0.80 6.07; H5 2.80 2.18 5.76; C6 2.84 0.71 4.15; H7 2.58 1.43 3.36; C8 3.78 -0.33 3.53; H9 4.08 -1.08 4.28; H10 4.68 0.16 3.13; H11 3.27 -0.84 2.70; N12 1.57 0.07 4.52; C13 1.47 -0.63 5.64; H14 2.30 -0.72 6.35; C15 0.23 -1.28 5.86; H16 0.07 -1.92 6.73; N17 -0.69 -1.09 4.93; C18 -1.97 -1.81 4.96; H19 -2.65 -1.23 4.33; C20 -1.80 -3.20 4.32; H21 -1.38 -3.11 3.30; H22 -2.78 -3.70 4.24; H23 -1.12 -3.83 4.91; C24 -2.59 -1.90 6.36; H25 -3.61 -2.30 6.28; H26 -2.02 -2.58 7.02; H27 -2.64 -0.91 6.83; C28 -0.17 3.01 5.09; H29 -1.07 3.58 5.38; H30 -0.35 1.95 5.33; H31 0.68 3.37 5.69; C32 0.09 3.21 3.59; H33 1.00 2.65 3.32; C34 0.38 4.69 3.31; H35 0.44 4.89 2.23; H36 -0.38 5.35 3.75; H37 1.35 4.95 3.75; N38 -1.00 2.57 2.84; C39 -1.93 3.32 2.36; H40 -1.81 4.41 2.46; C41 -3.20 2.98 1.70; H42 -3.96 3.68 2.10; N43 -3.66 1.60 1.72; C44 -4.53 1.29 2.88; H45 -5.41 1.98 2.84; C46 -3.83 1.55 4.21; H47 -4.51 1.30 5.04; H48 -3.54 2.61 4.33; H49 -2.91 0.95 4.30; C50 -5.08 -0.14 2.83; H51 -4.26 -0.88 2.78; H52 -5.67 -0.34 3.74; H53 -5.73 -0.30 1.96; Ni(s) -3.42 3.66 -0.27; Si(s) -4.12 1.30 0.03; C(l) -1.26 -0.45 1.81; H(l) -0.37 -1.09 2.10; H(l) 3.37 2.81 2.07; H(l) -5.94 4.46 2.30"}}, "notes": ["Ni(iPr-dad)2* is bound differently on the clean face (Ni to 1 Si; N to 1 Si (×2); C to 1 Si), so the two faces' values are of unlike states.", "The two faces' tops are bound in unlike ways, so their difference includes a change of path.", "In RPBE the reactant lies above the free molecule at this structure, so barriers and rates from that state mean little there."], "run_times": ["a search for a fragment's layers with the learned potential PET-MAD (200 atoms): 7,613 s on 16 vCPUs (AMD EPYC).", "anneals by molecular dynamics, and relaxations with a learned potential, and not DFT (144 atoms): 77 s on one shared H100.", "relaxations with a learned potential, and not DFT (144 atoms): 1 s on one shared H100.", "rev-vdW-DF2 relaxation of a slab in our DFT code, 4 runs (144 atoms): 240 to 628 s each on 16 vCPUs (AMD EPYC, Intel Xeon).", "rev-vdW-DF2 single point on a slab in our DFT code, with a search for lower electronic states, 3 runs (144 atoms): 154 to 675 s each on 16 vCPUs (AMD EPYC, Intel Xeon).", "a search for a fragment's poses with the learned potential PET-MAD (173 atoms): 2,710 s on 16 vCPUs (Intel Xeon).", "a search for a step's saddles with the learned potential PET-MAD, 2 runs (173 to 197 atoms): 7,038 to 8,628 s each on 16 vCPUs (AMD EPYC, Intel Xeon).", "a search for a fragment's poses among spectators with the learned potential PET-MAD (197 atoms): 2,173 s on 16 vCPUs (Intel Xeon).", "rev-vdW-DF2 search for a saddle and its ends in our DFT code, with the learned potential PET-MAD choosing the steps (197 atoms): 2,370 s on 16 vCPUs (AMD EPYC).", "r²SCAN+rVV10 single point on a slab in our DFT code, with a search for lower electronic states (144 atoms): 481 s on 16 vCPUs (Intel Xeon).", "optB88-vdW single point on a slab in our DFT code, with a search for lower electronic states (144 atoms): 101 s on 16 vCPUs (AMD EPYC).", "RPBE single point on a slab in our DFT code, with a search for lower electronic states (144 atoms): 178 s on 16 vCPUs (Intel Xeon).", "rev-vdW-DF2 single point on a slab in our DFT code, with a search for lower electronic states (197 atoms): 529 s on 32 vCPUs (Intel Xeon).", "r²SCAN+rVV10 single point on a slab in our DFT code, with a search for lower electronic states (197 atoms): 484 s on 32 vCPUs (AMD EPYC).", "optB88-vdW single point on a slab in our DFT code, with a search for lower electronic states (197 atoms): 378 s on 32 vCPUs (AMD EPYC).", "RPBE single point on a slab in our DFT code, with a search for lower electronic states (197 atoms): 217 s on 32 vCPUs (AMD EPYC).", "rev-vdW-DF2 force constants of an adsorbate by finite differences in our DFT code, 9 runs (197 atoms): 1,870 to 4,671 s each on 16 vCPUs (AMD EPYC, Intel Xeon)."]}